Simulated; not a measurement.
{"material": "Yb₃Si₅ on BeTe(001)", "family": "semiconductors under one contact", "design": {"semiconductor": "BeTe", "face": "(001)", "contact": "Yb3Si5"}, "name": "Yb₃Si₅ on BeTe(001)", "semiconductor": "BeTe", "semiconductor_face": "(001)", "contact": "Yb3Si5", "contact_structure": "AlB₂ type with ordered vacancies", "contact_space_group": "P-62m", "spin": "none, so any magnetic order is left out", "terminating_element": null, "segregated_element": null, "method": "Periodic cells of alternating semiconductor and contact, each with two interfaces and its own orientation of the contact, which takes the strain. The learned potential PET-MAD chose each cell's endings and arrangement. Our DFT code then relaxed all but the semiconductor's middle in r²SCAN (PAW, 480 eV). A barrier joins r²SCAN's Fermi level to the bulk's HSE06 band edges through the electrostatic potential in that middle, with spin–orbit coupling in the valence edge. It and the interface energy are means of the cell's two interfaces. The interface energy is against the bulk semiconductor and the strained contact, whose strain energy is r²SCAN's, at the chemical potentials given, which are in the middle of any range that is left free, and against the pure element for any added atoms. What any stress in that crystal adds to their difference is taken out. The comparison with measurements doesn't test that strain energy. The interface energy with no reservoir has each cell at the potentials that favour it least, of those that the two crystals allow. A relaxation has settled once its forces are under 0.12 eV/Å and the next step promises under 0.03 eV, or once they are under 0.35 eV/Å and two steps have gained under 0.03 eV.", "check_against_measurements": {"summary": "The calculated electron barriers were compared with 84 published values, for cleanly laid metals and a few silicides on 16 semiconductors, and their difference between two semiconductors under one contact was 0.42 eV off (root mean square), or 0.38 eV without two partly finished cases. Diamond, SiC, GaN and ZnO were then set aside, as their barriers had been 0.6 to 1.2 eV off in separate checks of changing the contact, and on the other eleven it was 0.30 eV off, against 0.58 eV for predicting none, with barriers that were 0.16 eV too low on average, and nearly 0.4 eV on ZnS, ZnTe and CdTe. The difference between two contacts on one III–V crystal was worse than predicting none, and so was that between two nitrides or other such compounds on Si or Ge. On Ge, counting a later comparison, six of the seven contacts that were calculated under 0.35 eV measure 0.49 to 0.60. The ordered alloys, InAs, GaSb, AlSb, AlP, BP, BAs, BeTe, CdSe, the polar faces of CdS, compound contacts on any of these but Si and Ge, hole barriers, interface energies and the effect of changing the face are unchecked.", "properties": {"electron barrier": {"bar": "missed, with an error in a change of 0.42 eV, against a bar of 0.40 and 1.50 for predicting no change, once two partly finished cases are counted", "least_change_taken_as_resolved": "0.45 eV"}}, "failed": {"a barrier's change between two contacts on one III–V crystal": "an error in a change of 0.22 eV, against a bar of 0.40 and 0.17 for predicting no change", "a barrier's change between two nitrides or other such compounds on Si or Ge": "an error in a change of 0.36 eV, against a bar of 0.40 and 0.26 for predicting no change"}}, "notes": ["every interface is clean and at 0 K; the search lets the outer 3 to 4 Å of each crystal mix, which for a reactive metal can take up most or all of the contact, as that may be only 11 Å thick", "the search is short and can miss the lowest arrangement, and the barriers have no image lowering or band bending", "the k-mesh is shifted to leave out the zone's centre, so states at a band's very edge aren't sampled; a negative barrier means that the Fermi level lies in the band, and its size is rough", "VASP supplied the band edges' small steps from the k-mesh to the true extrema, and the spin–orbit shift"], "caution": "Some of these results are doubtful; see the notes after them.", "electron_barrier_eV": 1.43, "hole_barrier_eV": 0.98, "hse06_band_gap_eV": 2.41, "interface_energy_J_per_m2": -0.35, "interface_energy_with_no_reservoir_J_per_m2": 0.32, "values_are": "means over the cells", "cells_without_a_result": 0, "barrier_standard_error_eV": 0.16, "barrier_standard_error_is": "from these cells' scatter", "chemical_potentials_against_the_elements_eV": {"Be": -0.47, "Te": -0.47, "Yb": -0.79, "Si": -0.47}, "cells": [{"contact_face": "(11-20)", "contact_strains_percent": [4.1, -2.8], "area_angstrom2": 96.1, "formula": "Be48Si40Te55Yb31", "electron_barrier_eV": 1.66, "hole_barrier_eV": 0.75, "interface_energy_J_per_m2": -0.43, "rough_electron_barriers_at_the_semiconductors_upper_and_lower_faces_from_the_field_in_its_middle_eV": [1.74, 1.57], "k_mesh": [4, 2, 1], "largest_force_eV_per_angstrom": 0.042, "relaxation_settled": true, "thickest_mixed_layer_angstrom": 2.4, "contact_atoms": 71, "contact_atoms_over_3.6_angstrom_from_the_semiconductors": 50, "structure_from_the_learned_potential": {"lattice_angstrom": [[8.005, 0.0, 0.0], [0.0, 12.007, 0.0], [1.983, -3.994, 41.875]], "species": ["Si", "Si", "Si", "Si", "Si", "Si", "Si", "Si", "Si", "Si", "Yb", "Yb", "Yb", "Yb", "Yb", "Yb", "Te", "Te", "Te", "Te", "Te", "Te", "Yb", "Be", "Be", "Be", "Be", "Be", "Be", "Te", "Te", "Te", "Te", "Te", "Te", "Be", "Be", "Be", "Be", "Be", "Be", "Te", "Te", "Te", "Te", "Te", "Te", "Be", "Be", "Be", "Be", "Be", "Be", "Te", "Te", "Te", "Te", "Te", "Te", "Be", "Be", "Be", "Be", "Be", "Be", "Te", "Te", "Te", "Te", "Te", "Te", "Be", "Be", "Be", "Be", "Be", "Be", "Te", "Te", "Te", "Te", "Te", "Te", "Be", "Be", "Be", "Be", "Be", "Be", "Te", "Te", "Te", "Te", "Te", "Te", "Be", "Be", "Be", "Be", "Be", "Be", "Te", "Te", "Te", "Te", "Te", "Te", "Be", "Be", "Be", "Be", "Be", "Be", "Te", "Te", "Te", "Te", "Te", "Te", "Yb", "Yb", "Yb", "Yb", "Yb", "Yb", "Si", "Si", "Si", "Te", "Si", "Si", "Si", "Si", "Si", "Si", "Si", "Yb", "Yb", "Yb", "Yb", "Yb", "Yb", "Si", "Si", "Si", "Si", "Si", "Si", "Si", "Si", "Si", "Si", "Yb", "Yb", "Yb", "Yb", "Yb", "Yb", "Si", "Si", "Si", "Si", "Si", "Si", "Si", "Si", "Si", "Si", "Yb", "Yb", "Yb", "Yb", "Yb", "Yb"], "cartesian_positions_angstrom": [[2.004, -0.012, -16.313], [6.023, -0.013, -16.311], [6.02, 3.978, -16.184], [2.01, 3.978, -16.178], [2.011, 8.002, -16.168], [6.02, 8.003, -16.172], [2.0, 10.049, -15.012], [2.001, 1.939, -15.019], [6.028, 10.049, -15.013], [6.031, 1.939, -15.02], [4.013, 3.942, -13.782], [4.012, 8.057, -13.766], [0.011, 3.97, -13.769], [0.01, 8.028, -13.757], [4.016, -0.006, -13.704], [0.013, -0.009, -13.65], [5.952, 5.996, -12.313], [2.071, 5.995, -12.308], [4.003, 2.07, -11.322], [4.003, 9.941, -11.319], [8.005, 9.873, -11.266], [8.004, 2.129, -11.272], [0.005, 6.006, -9.956], [5.982, 10.03, -9.96], [2.023, 10.028, -9.96], [5.982, 1.983, -9.962], [2.022, 1.984, -9.963], [5.052, 6.002, -9.877], [2.963, 6.004, -9.878], [2.064, 7.999, -8.517], [5.946, 8.002, -8.517], [2.062, 4.011, -8.518], [5.946, 4.008, -8.518], [6.004, 0.002, -8.504], [2.002, 0.002, -8.506], [4.002, 0.001, -7.107], [8.006, 0.003, -7.108], [8.006, 7.994, -7.093], [-0.001, 4.018, -7.094], [4.005, 7.999, -7.009], [4.004, 4.008, -7.009], [4.003, 1.988, -5.653], [4.003, 6.003, -5.635], [4.004, 10.017, -5.654], [0.001, 2.007, -5.68], [0.001, 6.004, -5.673], [0.001, 10.002, -5.68], [6.004, 10.006, -4.245], [6.004, 2.001, -4.245], [6.004, 6.004, -4.245], [2.001, 10.006, -4.245], [2.001, 2.001, -4.245], [2.001, 6.004, -4.245], [6.004, 12.007, -2.83], [6.004, 4.002, -2.83], [6.004, 8.005, -2.83], [2.001, 12.007, -2.83], [2.001, 4.002, -2.83], [2.001, 8.005, -2.83], [0.0, 8.005, -1.415], [0.0, 0.0, -1.415], [0.0, 4.002, -1.415], [4.002, 8.005, -1.415], [4.002, 0.0, -1.415], [4.002, 4.002, -1.415], [0.0, 10.006, 0.0], [0.0, 2.001, 0.0], [0.0, 6.004, 0.0], [4.002, 10.006, 0.0], [4.002, 2.001, 0.0], [4.002, 6.004, 0.0], [2.001, 6.004, 1.415], [2.001, 10.006, 1.415], [2.001, 2.001, 1.415], [6.004, 6.004, 1.415], [6.004, 10.006, 1.415], [6.004, 2.001, 1.415], [2.001, 8.005, 2.83], [2.001, 12.007, 2.83], [2.001, 4.002, 2.83], [6.004, 8.005, 2.83], [6.004, 12.007, 2.83], [6.004, 4.002, 2.83], [4.002, 4.002, 4.245], [4.002, 8.005, 4.245], [4.002, 0.0, 4.245], [8.005, 4.002, 4.245], [8.005, 8.005, 4.245], [8.005, 0.0, 4.245], [4.0, 6.001, 5.66], [4.002, 10.008, 5.661], [4.003, 2.001, 5.658], [-0.0, 6.002, 5.662], [-0.002, 10.008, 5.662], [8.002, 2.003, 5.659], [6.001, 2.007, 7.075], [2.0, 2.006, 7.071], [6.0, 6.001, 7.076], [2.001, 6.0, 7.077], [2.0, 10.015, 7.077], [6.0, 10.012, 7.078], [2.003, 8.007, 8.484], [5.996, 8.005, 8.486], [6.0, 0.01, 8.497], [1.998, 0.012, 8.497], [2.003, 3.997, 8.498], [5.996, 4.0, 8.5], [3.998, 8.016, 9.896], [-0.003, 7.996, 9.88], [3.999, 0.042, 9.897], [8.002, 3.999, 9.899], [8.001, 0.016, 9.905], [3.999, 4.002, 9.911], [4.004, 10.047, 11.352], [-0.0, 5.993, 11.345], [0.002, 9.996, 11.341], [4.005, 6.014, 11.376], [4.003, 2.015, 11.41], [0.003, 2.001, 11.402], [5.98, 8.095, 13.185], [2.032, 8.096, 13.188], [6.019, 3.984, 13.347], [1.99, 3.986, 13.347], [1.976, 0.015, 13.366], [6.034, 0.015, 13.365], [4.004, 5.998, 14.862], [4.001, 9.974, 14.867], [4.001, 2.0, 14.937], [0.005, 6.256, 14.976], [0.001, 10.013, 14.894], [0.001, 2.007, 14.971], [4.001, 7.975, 16.12], [-0.002, -0.056, 16.104], [3.995, 4.041, 16.173], [3.996, -0.057, 16.149], [-0.002, 3.916, 16.253], [1.981, 5.996, 17.378], [6.02, 5.992, 17.373], [1.945, 9.954, 17.279], [6.056, 9.957, 17.277], [2.016, 1.971, 17.362], [5.984, 1.971, 17.359], [4.004, 7.988, 18.533], [-0.004, 7.995, 18.556], [4.004, 3.913, 18.568], [0.002, 3.897, 18.594], [4.003, 0.033, 18.532], [-0.0, 0.066, 18.546], [3.996, 5.956, 19.728], [-0.008, 5.969, 19.752], [3.995, 10.025, 19.696], [-0.007, 10.033, 19.729], [2.002, 0.068, 20.87], [5.994, 0.068, 20.87], [2.007, 3.926, 20.905], [5.991, 3.925, 20.904], [1.991, 8.0, 20.976], [6.004, 8.0, 20.976], [3.998, 1.994, 22.122], [-0.006, 1.999, 22.105], [4.003, 9.968, 22.086], [-0.002, 9.981, 22.103], [4.001, 6.036, 22.108], [-0.004, 6.023, 22.121], [3.994, -0.011, 23.31], [-0.011, -0.003, 23.307], [3.996, 4.001, 23.323], [-0.01, 3.997, 23.322], [1.996, 6.055, 24.436], [5.996, 6.058, 24.446], [1.996, 9.942, 24.425], [5.997, 9.94, 24.435], [1.993, 1.996, 24.587], [5.994, 1.996, 24.595]]}, "structure_relaxed_in_r2scan": {"lattice_angstrom": [[8.005, 0.0, 0.0], [0.0, 12.007, 0.0], [1.994, -3.997, 41.213]], "species": ["Si", "Si", "Si", "Si", "Si", "Si", "Si", "Si", "Si", "Si", "Yb", "Yb", "Yb", "Yb", "Yb", "Yb", "Te", "Te", "Te", "Te", "Te", "Te", "Yb", "Be", "Be", "Be", "Be", "Be", "Be", "Te", "Te", "Te", "Te", "Te", "Te", "Be", "Be", "Be", "Be", "Be", "Be", "Te", "Te", "Te", "Te", "Te", "Te", "Be", "Be", "Be", "Be", "Be", "Be", "Te", "Te", "Te", "Te", "Te", "Te", "Be", "Be", "Be", "Be", "Be", "Be", "Te", "Te", "Te", "Te", "Te", "Te", "Be", "Be", "Be", "Be", "Be", "Be", "Te", "Te", "Te", "Te", "Te", "Te", "Be", "Be", "Be", "Be", "Be", "Be", "Te", "Te", "Te", "Te", "Te", "Te", "Be", "Be", "Be", "Be", "Be", "Be", "Te", "Te", "Te", "Te", "Te", "Te", "Be", "Be", "Be", "Be", "Be", "Be", "Te", "Te", "Te", "Te", "Te", "Te", "Yb", "Yb", "Yb", "Yb", "Yb", "Yb", "Si", "Si", "Si", "Te", "Si", "Si", "Si", "Si", "Si", "Si", "Si", "Yb", "Yb", "Yb", "Yb", "Yb", "Yb", "Si", "Si", "Si", "Si", "Si", "Si", "Si", "Si", "Si", "Si", "Yb", "Yb", "Yb", "Yb", "Yb", "Yb", "Si", "Si", "Si", "Si", "Si", "Si", "Si", "Si", "Si", "Si", "Yb", "Yb", "Yb", "Yb", "Yb", "Yb"], "cartesian_positions_angstrom": [[2.004, -0.013, -16.25], [6.016, -0.011, -16.221], [6.01, 4.037, -15.912], [2.009, 4.023, -15.921], [2.009, 7.951, -15.903], [6.01, 7.944, -15.898], [2.004, 10.056, -14.841], [2.003, 1.929, -14.847], [6.015, 10.048, -14.835], [6.016, 1.937, -14.841], [4.007, 3.893, -13.673], [4.008, 8.094, -13.662], [0.009, 3.908, -13.686], [0.008, 8.079, -13.677], [4.008, -0.009, -13.728], [0.009, -0.01, -13.702], [5.98, 5.992, -12.332], [2.035, 5.992, -12.332], [4.007, 2.014, -11.323], [4.006, 9.98, -11.32], [8.008, 9.917, -11.283], [8.008, 2.075, -11.286], [0.004, 5.998, -9.977], [5.989, 10.028, -9.942], [2.023, 10.029, -9.942], [5.989, 1.966, -9.945], [2.023, 1.966, -9.946], [5.05, 5.996, -9.932], [2.964, 5.996, -9.932], [2.051, 7.982, -8.544], [5.959, 7.982, -8.544], [2.051, 4.012, -8.544], [5.959, 4.013, -8.544], [6.004, -0.005, -8.49], [2.006, -0.005, -8.491], [4.004, -0.003, -7.094], [8.007, -0.003, -7.099], [8.007, 7.988, -7.112], [0.002, 4.012, -7.111], [4.005, 7.988, -7.044], [4.005, 4.012, -7.044], [4.003, 1.997, -5.662], [4.003, 6.0, -5.648], [4.003, 10.004, -5.662], [0.001, 2.01, -5.684], [0.001, 6.001, -5.675], [0.001, 9.992, -5.684], [6.004, 10.006, -4.245], [6.004, 2.001, -4.245], [6.004, 6.004, -4.245], [2.001, 10.006, -4.245], [2.001, 2.001, -4.245], [2.001, 6.004, -4.245], [6.004, 12.007, -2.83], [6.004, 4.002, -2.83], [6.004, 8.005, -2.83], [2.001, 12.007, -2.83], [2.001, 4.002, -2.83], [2.001, 8.005, -2.83], [0.0, 8.005, -1.415], [0.0, 0.0, -1.415], [0.0, 4.002, -1.415], [4.002, 8.005, -1.415], [4.002, 0.0, -1.415], [4.002, 4.002, -1.415], [0.0, 10.006, 0.0], [0.0, 2.001, 0.0], [0.0, 6.004, 0.0], [4.002, 10.006, 0.0], [4.002, 2.001, 0.0], [4.002, 6.004, 0.0], [2.001, 6.004, 1.415], [2.001, 10.006, 1.415], [2.001, 2.001, 1.415], [6.004, 6.004, 1.415], [6.004, 10.006, 1.415], [6.004, 2.001, 1.415], [2.001, 8.005, 2.83], [2.001, 12.007, 2.83], [2.001, 4.002, 2.83], [6.004, 8.005, 2.83], [6.004, 12.007, 2.83], [6.004, 4.002, 2.83], [4.002, 4.002, 4.245], [4.002, 8.005, 4.245], [4.002, 0.0, 4.245], [8.005, 4.002, 4.245], [8.005, 8.005, 4.245], [8.005, 0.0, 4.245], [4.003, 6.001, 5.679], [4.003, 10.008, 5.681], [4.003, 1.998, 5.681], [0.001, 6.004, 5.679], [0.001, 10.01, 5.679], [8.005, 2.002, 5.68], [6.005, 2.004, 7.116], [2.001, 2.004, 7.116], [6.005, 6.0, 7.113], [2.001, 6.0, 7.113], [2.001, 10.013, 7.114], [6.005, 10.013, 7.114], [2.0, 8.009, 8.535], [6.007, 8.009, 8.535], [6.008, 0.004, 8.555], [1.999, 0.004, 8.555], [2.002, 4.001, 8.548], [6.005, 4.001, 8.548], [4.004, 8.028, 9.947], [0.001, 7.962, 9.958], [4.004, 0.059, 9.97], [8.006, 3.979, 9.97], [8.006, -0.006, 9.985], [4.004, 4.027, 9.97], [4.004, 10.059, 11.454], [0.002, 5.961, 11.445], [0.002, 9.957, 11.478], [4.004, 6.068, 11.465], [4.004, 2.058, 11.481], [0.002, 1.958, 11.502], [5.96, 8.106, 13.292], [2.048, 8.107, 13.294], [6.018, 3.94, 13.544], [1.989, 3.941, 13.545], [1.972, 0.031, 13.587], [6.035, 0.031, 13.586], [4.004, 5.973, 14.892], [4.004, 9.965, 14.886], [4.003, 1.994, 14.901], [0.001, 6.31, 15.006], [0.001, 9.969, 14.959], [0.001, 2.021, 14.925], [4.002, 7.963, 16.104], [0.0, -0.04, 16.099], [4.003, 3.994, 16.185], [4.003, -0.028, 16.148], [0.0, 3.918, 16.242], [2.023, 5.932, 17.326], [5.982, 5.932, 17.326], [1.989, 10.026, 17.237], [6.016, 10.026, 17.238], [2.0, 1.977, 17.199], [6.005, 1.977, 17.199], [4.003, 7.983, 18.446], [0.0, 8.009, 18.293], [4.003, 3.792, 18.556], [0.0, 3.838, 18.578], [4.003, 0.159, 18.514], [0.0, 0.137, 18.503], [4.002, 5.932, 19.592], [0.0, 6.005, 19.564], [4.002, 10.05, 19.548], [0.0, 10.02, 19.542], [2.0, -0.049, 20.718], [6.005, -0.049, 20.718], [2.002, 4.057, 20.756], [6.003, 4.057, 20.756], [1.978, 8.0, 20.666], [6.027, 8.0, 20.665], [4.003, 2.0, 21.671], [0.0, 2.001, 21.654], [4.003, 9.842, 21.91], [-0.0, 9.895, 21.899], [4.003, 6.165, 21.945], [-0.0, 6.119, 21.925], [4.003, -0.004, 22.938], [-0.0, 0.014, 22.946], [4.003, 3.996, 22.957], [-0.0, 3.981, 22.962], [1.996, 5.946, 24.134], [6.009, 5.947, 24.138], [1.997, 10.047, 24.118], [6.008, 10.046, 24.122], [2.006, 1.995, 24.087], [5.999, 1.995, 24.087]]}}, {"contact_face": "(11-20)", "contact_strains_percent": [4.1, -2.8], "area_angstrom2": 96.1, "formula": "Be48Si40Te55Yb30", "electron_barrier_eV": 1.52, "hole_barrier_eV": 0.89, "interface_energy_J_per_m2": -0.47, "rough_electron_barriers_at_the_semiconductors_upper_and_lower_faces_from_the_field_in_its_middle_eV": [1.77, 1.27], "k_mesh": [4, 2, 1], "largest_force_eV_per_angstrom": 0.054, "relaxation_settled": true, "thickest_mixed_layer_angstrom": 2.4, "contact_atoms": 70, "contact_atoms_over_3.6_angstrom_from_the_semiconductors": 50, "structure_from_the_learned_potential": {"lattice_angstrom": [[0.0, 8.005, 0.0], [-12.007, 0.0, 0.0], [-4.076, -2.12, 41.628]], "species": ["Si", "Si", "Si", "Si", "Si", "Si", "Si", "Si", "Si", "Si", "Yb", "Yb", "Yb", "Yb", "Yb", "Yb", "Te", "Te", "Te", "Te", "Te", "Te", "Be", "Be", "Be", "Be", "Be", "Be", "Te", "Te", "Te", "Te", "Te", "Te", "Be", "Be", "Be", "Be", "Be", "Be", "Te", "Te", "Te", "Te", "Te", "Te", "Be", "Be", "Be", "Be", "Be", "Be", "Te", "Te", "Te", "Te", "Te", "Te", "Be", "Be", "Be", "Be", "Be", "Be", "Te", "Te", "Te", "Te", "Te", "Te", "Be", "Be", "Be", "Be", "Be", "Be", "Te", "Te", "Te", "Te", "Te", "Te", "Be", "Be", "Be", "Be", "Be", "Be", "Te", "Te", "Te", "Te", "Te", "Te", "Be", "Be", "Be", "Be", "Be", "Be", "Te", "Te", "Te", "Te", "Te", "Te", "Be", "Be", "Be", "Be", "Be", "Be", "Te", "Te", "Te", "Te", "Te", "Te", "Yb", "Yb", "Yb", "Yb", "Yb", "Yb", "Si", "Te", "Si", "Si", "Si", "Si", "Si", "Si", "Si", "Si", "Si", "Yb", "Yb", "Yb", "Yb", "Yb", "Yb", "Si", "Si", "Si", "Si", "Si", "Si", "Si", "Si", "Si", "Si", "Yb", "Yb", "Yb", "Yb", "Yb", "Yb", "Si", "Si", "Si", "Si", "Si", "Si", "Si", "Si", "Si", "Si", "Yb", "Yb", "Yb", "Yb", "Yb", "Yb"], "cartesian_positions_angstrom": [[-10.017, 2.006, -16.004], [-10.016, 6.009, -16.007], [-2.005, 6.007, -15.705], [-2.006, 2.005, -15.711], [-6.008, 2.004, -15.698], [-6.008, 6.006, -15.693], [-11.934, 2.005, -14.688], [-11.932, 6.007, -14.687], [-8.095, 2.009, -14.688], [-8.097, 6.01, -14.688], [-10.01, 4.006, -13.202], [-10.01, 8.008, -13.202], [-1.857, 4.007, -13.192], [-6.155, 8.008, -13.186], [-1.857, 0.004, -13.193], [-6.155, 4.006, -13.186], [-4.0, 6.009, -11.619], [-4.0, 2.006, -11.62], [-11.969, 6.008, -11.277], [-11.968, 2.006, -11.277], [-8.035, 2.004, -11.274], [-8.035, 6.007, -11.274], [-2.025, 6.005, -9.94], [-2.025, 2.002, -9.94], [-5.978, 6.004, -9.936], [-5.978, 2.002, -9.936], [-10.004, 6.004, -9.791], [-10.004, 2.001, -9.791], [-2.039, 4.003, -8.536], [-5.959, 8.005, -8.533], [-2.04, 8.006, -8.535], [-5.958, 4.003, -8.532], [-10.003, 4.002, -8.428], [-10.003, 8.004, -8.428], [-0.032, 0.001, -7.075], [-7.971, 4.004, -7.074], [-0.032, 4.003, -7.075], [-7.97, 0.001, -7.074], [-3.999, 4.004, -7.069], [-4.0, 0.002, -7.069], [-7.988, 6.003, -5.667], [-7.988, 2.001, -5.667], [-4.001, 6.004, -5.666], [-4.001, 2.001, -5.665], [-0.015, 6.003, -5.668], [-0.015, 2.001, -5.667], [-6.004, 2.001, -4.245], [-6.004, 6.004, -4.245], [-2.001, 2.001, -4.245], [-2.001, 6.004, -4.245], [-10.006, 2.001, -4.245], [-10.006, 6.004, -4.245], [-6.004, 4.002, -2.83], [-6.004, 8.005, -2.83], [-2.001, 4.002, -2.83], [-2.001, 8.005, -2.83], [-10.006, 4.002, -2.83], [-10.006, 8.005, -2.83], [-4.002, 0.0, -1.415], [-4.002, 4.002, -1.415], [0.0, 0.0, -1.415], [0.0, 4.002, -1.415], [-8.005, 0.0, -1.415], [-8.005, 4.002, -1.415], [-4.002, 2.001, 0.0], [-4.002, 6.004, 0.0], [0.0, 2.001, 0.0], [0.0, 6.004, 0.0], [-8.005, 2.001, 0.0], [-8.005, 6.004, 0.0], [-2.001, 6.004, 1.415], [-2.001, 2.001, 1.415], [-10.006, 6.004, 1.415], [-10.006, 2.001, 1.415], [-6.004, 6.004, 1.415], [-6.004, 2.001, 1.415], [-2.001, 8.005, 2.83], [-2.001, 4.002, 2.83], [-10.006, 8.005, 2.83], [-10.006, 4.002, 2.83], [-6.004, 8.005, 2.83], [-6.004, 4.002, 2.83], [0.0, 4.002, 4.245], [0.0, 0.0, 4.245], [-8.005, 4.002, 4.245], [-8.005, 0.0, 4.245], [-4.002, 4.002, 4.245], [-4.002, 0.0, 4.245], [-0.006, 6.004, 5.667], [-0.007, 1.999, 5.668], [-7.989, 6.003, 5.643], [-7.991, 1.999, 5.648], [-4.015, 6.004, 5.664], [-4.014, 1.999, 5.664], [-9.982, 6.002, 7.053], [-9.988, 2.001, 7.06], [-2.022, 6.007, 7.076], [-2.022, 2.002, 7.078], [-6.014, 6.0, 7.103], [-6.011, 1.997, 7.105], [-9.95, 4.005, 8.451], [-9.949, 7.998, 8.451], [-2.032, 4.006, 8.492], [-2.038, 0.001, 8.511], [-6.045, 3.998, 8.516], [-6.038, 7.997, 8.526], [-11.966, 4.024, 9.784], [-11.955, 0.008, 9.791], [-4.055, 4.011, 9.908], [-4.067, -0.004, 9.945], [-8.022, 7.996, 10.036], [-8.024, 3.983, 10.038], [-11.849, 2.027, 11.185], [-11.898, 6.009, 11.234], [-4.108, 2.031, 11.384], [-8.042, 5.988, 11.398], [-4.084, 5.97, 11.414], [-8.041, 1.98, 11.421], [-1.881, 0.068, 12.488], [-1.889, 3.979, 12.591], [-10.099, 5.984, 13.801], [-10.119, 1.921, 13.838], [-6.149, 5.883, 13.865], [-6.114, 1.885, 13.877], [-1.335, 2.017, 14.872], [-3.851, 7.807, 15.048], [-0.031, 4.03, 15.087], [-8.129, 7.921, 15.177], [-8.132, 3.908, 15.179], [-0.209, 7.923, 15.192], [-2.112, 3.861, 16.222], [-6.02, 3.879, 16.269], [-10.164, 7.927, 16.372], [-10.115, 3.903, 16.424], [-6.19, 7.894, 16.426], [-0.131, 5.929, 17.526], [-0.058, 1.877, 17.617], [-4.073, 5.877, 17.503], [-4.043, 1.857, 17.465], [-8.097, 5.875, 17.57], [-8.099, 1.921, 17.582], [-2.085, 7.886, 18.736], [-2.059, 3.878, 18.717], [-6.171, 7.89, 18.758], [-6.147, 3.88, 18.695], [-10.006, 7.884, 18.775], [-10.018, 3.908, 18.789], [-0.057, 7.881, 19.942], [-0.05, 3.909, 19.934], [-4.11, 7.889, 19.916], [-4.118, 3.869, 19.878], [-6.153, 5.871, 21.069], [-6.156, 1.898, 21.069], [-10.014, 5.891, 21.099], [-10.021, 1.889, 21.096], [-2.09, 5.889, 21.17], [-2.08, 1.88, 21.167], [-8.083, 7.89, 22.284], [-8.089, 3.886, 22.303], [-0.095, 7.887, 22.313], [-0.107, 3.889, 22.307], [-4.079, 7.886, 22.292], [-4.065, 3.879, 22.271], [-6.108, 7.894, 23.506], [-6.104, 3.889, 23.51], [-10.06, 7.893, 23.517], [-10.068, 3.89, 23.523], [-0.096, 5.891, 24.613], [-0.097, 1.888, 24.61], [-4.061, 5.887, 24.598], [-4.061, 1.888, 24.599], [-8.083, 5.89, 24.812], [-8.084, 1.889, 24.813]]}, "structure_relaxed_in_r2scan": {"lattice_angstrom": [[0.0, 8.005, 0.0], [-12.007, 0.0, 0.0], [-4.049, -2.112, 40.833]], "species": ["Si", "Si", "Si", "Si", "Si", "Si", "Si", "Si", "Si", "Si", "Yb", "Yb", "Yb", "Yb", "Yb", "Yb", "Te", "Te", "Te", "Te", "Te", "Te", "Be", "Be", "Be", "Be", "Be", "Be", "Te", "Te", "Te", "Te", "Te", "Te", "Be", "Be", "Be", "Be", "Be", "Be", "Te", "Te", "Te", "Te", "Te", "Te", "Be", "Be", "Be", "Be", "Be", "Be", "Te", "Te", "Te", "Te", "Te", "Te", "Be", "Be", "Be", "Be", "Be", "Be", "Te", "Te", "Te", "Te", "Te", "Te", "Be", "Be", "Be", "Be", "Be", "Be", "Te", "Te", "Te", "Te", "Te", "Te", "Be", "Be", "Be", "Be", "Be", "Be", "Te", "Te", "Te", "Te", "Te", "Te", "Be", "Be", "Be", "Be", "Be", "Be", "Te", "Te", "Te", "Te", "Te", "Te", "Be", "Be", "Be", "Be", "Be", "Be", "Te", "Te", "Te", "Te", "Te", "Te", "Yb", "Yb", "Yb", "Yb", "Yb", "Yb", "Si", "Te", "Si", "Si", "Si", "Si", "Si", "Si", "Si", "Si", "Si", "Yb", "Yb", "Yb", "Yb", "Yb", "Yb", "Si", "Si", "Si", "Si", "Si", "Si", "Si", "Si", "Si", "Si", "Yb", "Yb", "Yb", "Yb", "Yb", "Yb", "Si", "Si", "Si", "Si", "Si", "Si", "Si", "Si", "Si", "Si", "Yb", "Yb", "Yb", "Yb", "Yb", "Yb"], "cartesian_positions_angstrom": [[-10.019, 2.008, -16.128], [-10.014, 6.004, -16.147], [-2.086, 6.009, -15.35], [-2.091, 2.005, -15.345], [-5.944, 2.005, -15.329], [-5.949, 6.009, -15.33], [-11.872, 2.005, -14.593], [-11.868, 6.006, -14.597], [-8.175, 2.006, -14.573], [-8.18, 6.008, -14.58], [-10.026, 4.007, -13.371], [-10.026, 8.009, -13.369], [-1.765, 4.006, -13.114], [-6.261, 8.009, -13.102], [-1.764, 0.004, -13.114], [-6.26, 4.007, -13.102], [-4.004, 6.006, -11.615], [-4.006, 2.004, -11.612], [-12.005, 6.006, -11.307], [-12.005, 2.004, -11.302], [-8.004, 2.004, -11.292], [-8.003, 6.006, -11.294], [-2.069, 6.005, -9.949], [-2.069, 2.003, -9.948], [-5.936, 6.005, -9.941], [-5.936, 2.003, -9.94], [-10.006, 6.005, -9.85], [-10.006, 2.003, -9.848], [-2.042, 4.004, -8.531], [-5.961, 8.006, -8.525], [-2.042, 8.006, -8.531], [-5.961, 4.004, -8.525], [-10.006, 4.004, -8.468], [-10.006, 8.006, -8.468], [-0.028, 0.001, -7.092], [-7.977, 4.004, -7.091], [-0.028, 4.004, -7.092], [-7.977, 0.001, -7.091], [-4.0, 4.004, -7.072], [-4.0, 0.001, -7.072], [-7.994, 6.004, -5.674], [-7.994, 2.002, -5.674], [-4.002, 6.004, -5.662], [-4.001, 2.002, -5.662], [-0.012, 6.004, -5.674], [-0.011, 2.002, -5.675], [-6.004, 2.001, -4.245], [-6.004, 6.004, -4.245], [-2.001, 2.001, -4.245], [-2.001, 6.004, -4.245], [-10.006, 2.001, -4.245], [-10.006, 6.004, -4.245], [-6.004, 4.002, -2.83], [-6.004, 8.005, -2.83], [-2.001, 4.002, -2.83], [-2.001, 8.005, -2.83], [-10.006, 4.002, -2.83], [-10.006, 8.005, -2.83], [-4.002, 0.0, -1.415], [-4.002, 4.002, -1.415], [0.0, 0.0, -1.415], [0.0, 4.002, -1.415], [-8.005, 0.0, -1.415], [-8.005, 4.002, -1.415], [-4.002, 2.001, 0.0], [-4.002, 6.004, 0.0], [0.0, 2.001, 0.0], [0.0, 6.004, 0.0], [-8.005, 2.001, 0.0], [-8.005, 6.004, 0.0], [-2.001, 6.004, 1.415], [-2.001, 2.001, 1.415], [-10.006, 6.004, 1.415], [-10.006, 2.001, 1.415], [-6.004, 6.004, 1.415], [-6.004, 2.001, 1.415], [-2.001, 8.005, 2.83], [-2.001, 4.002, 2.83], [-10.006, 8.005, 2.83], [-10.006, 4.002, 2.83], [-6.004, 8.005, 2.83], [-6.004, 4.002, 2.83], [0.0, 4.002, 4.245], [0.0, 0.0, 4.245], [-8.005, 4.002, 4.245], [-8.005, 0.0, 4.245], [-4.002, 4.002, 4.245], [-4.002, 0.0, 4.245], [-0.004, 6.004, 5.685], [-0.005, 1.997, 5.688], [-7.99, 6.003, 5.677], [-7.992, 1.997, 5.685], [-4.015, 6.003, 5.688], [-4.015, 1.998, 5.69], [-9.989, 5.998, 7.1], [-9.995, 1.995, 7.11], [-2.018, 6.0, 7.111], [-2.018, 1.994, 7.116], [-6.007, 5.996, 7.156], [-6.004, 1.991, 7.163], [-9.963, 4.002, 8.519], [-9.965, 7.99, 8.52], [-2.026, 3.999, 8.543], [-2.037, -0.009, 8.568], [-6.029, 3.996, 8.592], [-6.021, 7.988, 8.609], [-11.974, 4.016, 9.868], [-11.972, -0.018, 9.875], [-4.031, 4.002, 10.001], [-4.041, -0.024, 10.052], [-8.027, 7.986, 10.101], [-8.024, 3.984, 10.102], [-11.867, 2.004, 11.297], [-11.93, 5.996, 11.366], [-4.07, 2.026, 11.515], [-8.06, 5.985, 11.5], [-4.034, 5.94, 11.566], [-8.05, 1.976, 11.505], [-1.852, 0.08, 12.616], [-1.838, 3.915, 12.654], [-10.126, 5.996, 13.922], [-10.127, 1.942, 13.942], [-6.227, 5.934, 13.947], [-6.2, 1.901, 13.949], [-1.318, 1.994, 14.868], [-3.949, 7.879, 15.003], [-0.021, 4.037, 15.069], [-8.152, 7.947, 15.075], [-8.137, 3.932, 15.077], [-0.158, 7.92, 15.16], [-2.124, 3.868, 16.196], [-6.047, 3.912, 16.187], [-10.138, 7.943, 16.335], [-10.087, 3.903, 16.373], [-6.23, 7.903, 16.385], [-0.049, 5.909, 17.471], [-0.028, 1.929, 17.51], [-4.134, 5.889, 17.43], [-4.109, 1.894, 17.422], [-8.115, 5.899, 17.386], [-8.09, 1.932, 17.393], [-2.074, 7.9, 18.457], [-2.042, 3.913, 18.566], [-6.248, 7.906, 18.706], [-6.218, 3.903, 18.602], [-9.943, 7.921, 18.697], [-9.919, 3.919, 18.719], [-0.07, 7.895, 19.725], [-0.029, 3.909, 19.765], [-4.079, 7.893, 19.704], [-4.118, 3.896, 19.686], [-6.03, 5.887, 20.876], [-6.029, 1.906, 20.874], [-10.13, 5.906, 20.912], [-10.132, 1.896, 20.915], [-2.079, 5.915, 20.85], [-2.078, 1.876, 20.863], [-8.072, 7.899, 21.766], [-8.08, 3.898, 21.781], [-0.179, 7.898, 22.08], [-0.216, 3.899, 22.109], [-3.984, 7.898, 22.058], [-3.948, 3.895, 22.042], [-6.124, 7.898, 23.099], [-6.112, 3.894, 23.093], [-10.026, 7.899, 23.114], [-10.034, 3.898, 23.115], [0.07, 5.903, 24.21], [0.073, 1.89, 24.21], [-4.193, 5.897, 24.182], [-4.197, 1.895, 24.182], [-8.069, 5.894, 24.238], [-8.07, 1.898, 24.234]]}}, {"contact_face": "(11-21)", "contact_strains_percent": [6.9, -1.8], "area_angstrom2": 64.1, "formula": "Be32Si22Te36Yb17", "electron_barrier_eV": 1.11, "hole_barrier_eV": 1.3, "interface_energy_J_per_m2": -0.15, "rough_electron_barriers_at_the_semiconductors_upper_and_lower_faces_from_the_field_in_its_middle_eV": [1.37, 0.85], "k_mesh": [4, 4, 1], "largest_force_eV_per_angstrom": 0.086, "relaxation_settled": true, "thickest_mixed_layer_angstrom": 0.0, "contact_atoms": 39, "contact_atoms_over_3.6_angstrom_from_the_semiconductors": 28, "structure_from_the_learned_potential": {"lattice_angstrom": [[8.005, 0.0, 0.0], [0.0, 8.005, 0.0], [-0.938, 0.483, 39.008]], "species": ["Si", "Si", "Si", "Yb", "Yb", "Yb", "Si", "Si", "Si", "Si", "Si", "Yb", "Yb", "Yb", "Yb", "Te", "Te", "Te", "Te", "Be", "Be", "Be", "Be", "Te", "Te", "Te", "Te", "Be", "Be", "Be", "Be", "Te", "Te", "Te", "Te", "Be", "Be", "Be", "Be", "Te", "Te", "Te", "Te", "Be", "Be", "Be", "Be", "Te", "Te", "Te", "Te", "Be", "Be", "Be", "Be", "Te", "Te", "Te", "Te", "Be", "Be", "Be", "Be", "Te", "Te", "Te", "Te", "Be", "Be", "Be", "Be", "Te", "Te", "Te", "Te", "Be", "Be", "Be", "Be", "Te", "Te", "Te", "Te", "Yb", "Yb", "Si", "Yb", "Yb", "Si", "Si", "Si", "Si", "Si", "Yb", "Yb", "Yb", "Si", "Si", "Si", "Si", "Si", "Si", "Yb", "Yb", "Yb", "Si", "Si"], "cartesian_positions_angstrom": [[3.76, 2.791, -17.243], [6.369, 0.326, -16.93], [1.033, 5.504, -16.938], [3.22, 7.82, -16.643], [5.955, 5.215, -16.596], [0.641, 2.414, -16.47], [2.936, 4.578, -15.92], [5.607, 2.283, -15.723], [0.18, 7.372, -15.755], [3.331, 2.284, -14.906], [3.953, 5.993, -14.433], [5.988, 7.997, -13.483], [1.997, 8.0, -13.111], [5.847, 4.009, -12.969], [2.105, 4.108, -12.77], [7.979, 1.985, -11.557], [7.955, 6.058, -11.482], [4.028, 1.923, -11.373], [4.037, 6.101, -11.147], [1.977, 1.977, -9.938], [6.027, 1.975, -9.905], [1.968, 6.029, -9.862], [6.041, 6.02, -9.807], [1.971, 3.983, -8.538], [6.035, 3.974, -8.504], [1.963, 0.021, -8.488], [6.046, 0.021, -8.462], [3.998, 3.992, -7.106], [4.0, 0.012, -7.086], [8.009, 3.984, -7.06], [8.01, 0.019, -7.024], [4.0, 5.999, -5.695], [4.0, 2.006, -5.678], [0.004, 5.996, -5.666], [0.004, 2.008, -5.64], [6.004, 2.001, -4.245], [6.004, 6.004, -4.245], [2.001, 2.001, -4.245], [2.001, 6.004, -4.245], [6.004, 4.002, -2.83], [6.004, 8.005, -2.83], [2.001, 4.002, -2.83], [2.001, 8.005, -2.83], [0.0, 0.0, -1.415], [0.0, 4.002, -1.415], [4.002, 0.0, -1.415], [4.002, 4.002, -1.415], [0.0, 2.001, 0.0], [0.0, 6.004, 0.0], [4.002, 2.001, 0.0], [4.002, 6.004, 0.0], [2.001, 6.004, 1.415], [2.001, 2.001, 1.415], [6.004, 6.004, 1.415], [6.004, 2.001, 1.415], [2.001, 8.005, 2.83], [2.001, 4.002, 2.83], [6.004, 8.005, 2.83], [6.004, 4.002, 2.83], [4.002, 4.002, 4.245], [4.002, 0.0, 4.245], [8.005, 4.002, 4.245], [8.005, 0.0, 4.245], [4.019, 5.997, 5.67], [4.013, 2.002, 5.639], [-0.008, 6.0, 5.696], [-0.025, 2.006, 5.657], [2.002, 2.023, 7.0], [2.025, 5.973, 7.064], [5.982, 2.028, 7.084], [5.989, 5.984, 7.135], [2.027, 0.033, 8.403], [2.026, 3.957, 8.469], [5.966, 0.036, 8.536], [5.968, 3.971, 8.566], [0.093, 0.062, 9.808], [0.024, 3.883, 9.856], [3.872, 0.158, 9.955], [3.957, 3.934, 10.012], [0.17, 5.933, 11.14], [3.794, 6.057, 11.278], [0.25, 1.953, 11.352], [3.947, 2.097, 11.676], [6.034, 7.919, 11.953], [1.851, 7.744, 13.41], [7.483, 5.475, 13.73], [4.473, 4.903, 14.081], [7.196, 2.494, 14.235], [1.451, 4.55, 14.641], [6.551, 7.37, 14.776], [2.536, 5.942, 16.199], [5.091, 2.97, 16.344], [0.008, 0.468, 16.254], [2.056, 2.625, 16.85], [7.393, 5.255, 16.988], [4.657, 7.99, 17.01], [4.148, 4.779, 17.489], [1.525, 7.441, 17.649], [6.938, 2.14, 17.55], [5.328, 5.938, 19.163], [0.294, 3.021, 19.346], [2.427, 0.868, 19.326], [7.463, 0.069, 19.826], [4.913, 2.774, 19.697], [2.185, 5.453, 19.773], [7.105, 4.895, 20.227], [4.333, 7.742, 20.22]]}, "structure_relaxed_in_r2scan": {"lattice_angstrom": [[8.005, 0.0, 0.0], [0.0, 8.005, 0.0], [-0.844, 0.554, 38.382]], "species": ["Si", "Si", "Si", "Yb", "Yb", "Yb", "Si", "Si", "Si", "Si", "Si", "Yb", "Yb", "Yb", "Yb", "Te", "Te", "Te", "Te", "Be", "Be", "Be", "Be", "Te", "Te", "Te", "Te", "Be", "Be", "Be", "Be", "Te", "Te", "Te", "Te", "Be", "Be", "Be", "Be", "Te", "Te", "Te", "Te", "Be", "Be", "Be", "Be", "Te", "Te", "Te", "Te", "Be", "Be", "Be", "Be", "Te", "Te", "Te", "Te", "Be", "Be", "Be", "Be", "Te", "Te", "Te", "Te", "Be", "Be", "Be", "Be", "Te", "Te", "Te", "Te", "Be", "Be", "Be", "Be", "Te", "Te", "Te", "Te", "Yb", "Yb", "Si", "Yb", "Yb", "Si", "Si", "Si", "Si", "Si", "Yb", "Yb", "Yb", "Si", "Si", "Si", "Si", "Si", "Si", "Yb", "Yb", "Yb", "Si", "Si"], "cartesian_positions_angstrom": [[3.561, 2.678, -17.223], [6.355, 0.352, -16.664], [1.005, 5.533, -16.646], [3.225, 7.801, -16.399], [5.986, 5.31, -16.428], [0.63, 2.458, -16.253], [2.966, 4.558, -15.806], [5.579, 2.385, -15.642], [0.24, 7.477, -15.554], [3.296, 2.222, -14.797], [4.015, 5.985, -14.327], [5.941, 8.042, -13.639], [2.039, 8.008, -13.083], [5.774, 3.973, -12.966], [2.176, 4.129, -12.832], [8.002, 2.008, -11.62], [7.955, 6.035, -11.559], [4.032, 1.937, -11.371], [4.002, 6.063, -11.167], [1.957, 1.996, -9.981], [6.058, 1.986, -9.958], [1.923, 6.006, -9.901], [6.062, 6.006, -9.878], [1.964, 3.982, -8.531], [6.042, 3.98, -8.52], [1.955, 0.019, -8.522], [6.051, 0.015, -8.509], [4.003, 3.993, -7.123], [4.001, 0.007, -7.123], [8.005, 3.984, -7.068], [8.007, 0.015, -7.056], [4.002, 6.003, -5.7], [4.001, 2.0, -5.688], [0.003, 6.0, -5.668], [0.002, 2.002, -5.646], [6.004, 2.001, -4.245], [6.004, 6.004, -4.245], [2.001, 2.001, -4.245], [2.001, 6.004, -4.245], [6.004, 4.002, -2.83], [6.004, 8.005, -2.83], [2.001, 4.002, -2.83], [2.001, 8.005, -2.83], [0.0, 0.0, -1.415], [0.0, 4.002, -1.415], [4.002, 0.0, -1.415], [4.002, 4.002, -1.415], [0.0, 2.001, 0.0], [0.0, 6.004, 0.0], [4.002, 2.001, 0.0], [4.002, 6.004, 0.0], [2.001, 6.004, 1.415], [2.001, 2.001, 1.415], [6.004, 6.004, 1.415], [6.004, 2.001, 1.415], [2.001, 8.005, 2.83], [2.001, 4.002, 2.83], [6.004, 8.005, 2.83], [6.004, 4.002, 2.83], [4.002, 4.002, 4.245], [4.002, 0.0, 4.245], [8.005, 4.002, 4.245], [8.005, 0.0, 4.245], [4.014, 5.997, 5.675], [4.009, 2.003, 5.647], [-0.007, 5.999, 5.693], [-0.017, 2.004, 5.67], [2.011, 2.017, 7.048], [2.017, 5.972, 7.098], [5.979, 2.019, 7.114], [5.994, 5.978, 7.151], [2.022, 0.022, 8.45], [2.033, 3.96, 8.513], [5.955, 0.021, 8.544], [5.975, 3.972, 8.584], [0.064, 0.055, 9.841], [0.03, 3.882, 9.913], [3.871, 0.117, 10.024], [3.975, 3.928, 10.074], [0.116, 5.964, 11.16], [3.795, 6.03, 11.425], [0.188, 1.931, 11.432], [3.948, 2.035, 11.637], [6.023, 7.902, 11.979], [1.585, 7.435, 13.537], [7.33, 5.325, 13.804], [4.452, 4.97, 14.253], [7.159, 2.457, 14.296], [1.389, 4.47, 14.612], [6.518, 7.326, 14.742], [2.496, 5.906, 16.142], [5.046, 2.924, 16.253], [0.002, 0.483, 16.171], [2.041, 2.665, 16.759], [7.429, 5.279, 16.938], [4.678, 7.998, 16.925], [4.164, 4.782, 17.357], [1.604, 7.541, 17.528], [6.977, 2.203, 17.414], [5.384, 6.006, 18.949], [0.433, 3.045, 19.202], [2.46, 1.103, 19.161], [7.506, 0.143, 19.55], [5.01, 2.853, 19.475], [2.239, 5.571, 19.517], [7.174, 4.946, 19.945], [4.374, 7.845, 19.908]]}}], "notes_on_the_results": {"notes": ["in cells 1, 2 and 3 the two interfaces together are rich in the semiconductor's anions, as the search could choose among a face's endings and add atoms; a real contact with fewer to draw on could have another barrier", "in cell 3 part of the thin contact has sheared or left its crystal's sites, and the interface energy includes what that gained", "in 2 of its 3 cells the two crystals have mixed, so the interface isn't abrupt: the barrier there is that of the mixed layer found, and not of the contact's own crystal and face, and the interface energy includes the heat of that reaction, as far as this thin cell and short search let it go", "the search could add or remove atoms at the chemical potentials given, as if from a reservoir, and the interface energy includes what that gained; had the two crystals been their only source, with pure elements left over, the same cells would give 0.32 J/m², or less if those elements reacted in turn", "the learned potential has this contact's own cell up to 6% from r²SCAN's, so its choice of cells is less sure"]}, "run_times": ["structure search with the learned potential PET-MAD, 3 runs (107 to 174 atoms): 727 to 945 s each on 16 vCPUs (AMD EPYC).", "r²SCAN relaxation in our DFT code, 3 runs (107 to 174 atoms): 1,019 to 5,156 s each on 16 vCPUs (AMD EPYC).", "r²SCAN single point in our DFT code, 3 runs (107 to 174 atoms): 759 to 5,428 s each on 16 vCPUs (AMD EPYC).", "r²SCAN relaxation of the bulk contact, strained and unstrained, in our DFT code, 3 runs (8 atoms): 322 to 406 s each on 4 vCPUs (Intel Xeon)."]}